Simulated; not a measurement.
{"formula": "Dy3Fe2Si3", "space_group": "Cmcm", "property": "orbital make-up of the electronic states", "method": {"name": "r²SCAN, with Löwdin's projections of the states", "program": "our DFT code", "known_error": "In our tests on 61 crystals, our DFT code and VASP agreed within 0.05 eV on a centre and 1 point on a share nine times in ten, but another choice of orbitals often changes a share by 10 to 60% of itself, and typically moves a centre by 0.1 eV, or by 0.3 for an early metal's d and 0.7 for a metal's p."}, "notes": ["Our DFT code projects the states on free atoms' orbitals, made orthogonal by Löwdin's method, and our own script averages over energy, so counts and shares are approximate.", "A shell's centre is the mean energy of the middle 80% of its filled states, over all its element's atoms, and its marks are the means around their 10% and 90% points. Its count includes its share of the bonds, so a formally empty shell has one too.", "Energies are from the Fermi level, and states are counted down to −12 eV, or −17 for Dy 5d and Si 3p. A shell may have gaps between its marks, so its centre is a mean and needn't be a level. Weight in a distant band can pull a mark far out, and the centre too.", "Densities of states are of both spins, and are converged to about 5%, except beside narrow peaks and in dips. Those at the Fermi level are averaged over about 0.1 eV, so beside a steep edge they take in its tail.", "The rest of the states lies in shells that aren't named, such as most elements' outer s, or in no orbital, as between the atoms. Most metals' empty p shells aren't projected on, so their neighbours' counts and shares take in part of that weight.", "The d shell of Dy is wide enough to take in part of the neighbours' states, so its weight in the filled states and at the Fermi level can be too high.", "The remaining notes are on the crystal's structure and ground state.", "Dy is calculated as trivalent, with its 4f electrons held in the core, so their moment and levels are left out. Its PAW file is pslibrary's, regenerated with an added f projector that was set by agreement with VASP.", "r²SCAN puts the magnetic metals Cr, Fe and Co too low in energy beside many of their compounds, so one that has been made can seem unstable, most of all where that element is among its competing phases.", "r²SCAN can give a metal moments that are too large, or that the real one lacks, and can choose the wrong order."], "caution": "The crystal's structure or ground state is in some doubt; see the notes after the results.", "structure": {"cell": {"a": 4.134, "b": 10.493, "c": 13.792}, "sites": [["Dy", "4c", 0, 0.1332, 0.25], ["Dy", "8f", 0, 0.4185, 0.1125], ["Fe", "8f", 0, 0.2858, 0.5833], ["Si", "4c", 0, 0.8263, 0.25], ["Si", "8f", 0, 0.1194, 0.0399]], "relaxed_in": "r²SCAN", "starting_structure": "a calculated one from the Materials Project"}, "values": {"filled_shells": {"Dy 5d": {"electrons_per_atom": 2.2, "centre_eV": -2.3, "lower_mark_eV": -6.8, "upper_mark_eV": -0.4}, "Fe 3d": {"electrons_per_atom": 6.8, "centre_eV": -2.39, "lower_mark_eV": -3.9, "upper_mark_eV": -0.5}, "Si 3p": {"electrons_per_atom": 3.1, "centre_eV": -2.7, "lower_mark_eV": -4.9, "upper_mark_eV": -1.0}}, "states_at_the_fermi_level_per_eV_per_atom": 0.6, "mean_states_per_eV_per_atom_in_ranges_from_the_fermi_level": {"−1.5 to 0 eV": 0.79, "−0.3 to 0 eV": 0.72, "0 to 0.3 eV": 0.42, "0 to 1.5 eV": 0.63}, "shares_at_the_fermi_level_percent": {"Fe 3d": 51, "Dy 5d": 32, "Si 3p": 10, "the rest": 8}, "states_at_the_fermi_level_per_eV_per_atom_of_its_element": {"Dy 5d": 0.51, "Fe 3d": 1.21, "Si 3p": 0.15}}, "ground_state": {"method": "r²SCAN", "program": "our DFT code", "energy_above_hull_meV_per_atom": 34, "magnetic_order_without_4f_moments": "antiferromagnetic"}, "notes_on_the_results": {"notes": ["Within 1.5 eV of the Fermi level the density of states, per eV and atom and averaged over about 0.1 eV, is highest (0.97) at −0.80 eV. Within 1.5 eV of the Fermi level it is lowest (0.33) at +0.25 eV.", "The remaining notes are on the crystal's structure and ground state.", "In its magnetic order, a distortion shifts atoms by up to 0.02 Å, which is averaged out in the structure that is given."]}, "run_times": {"this_property": ["Our DFT code, r²SCAN single point with density of states (32 atoms, 105 k-points, 540-point k-mesh for the density of states, spin-polarised): 8.7 min on 16 vCPUs (AMD EPYC)."]}}